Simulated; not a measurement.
{"formula": "HgZnS2", "space_group": "Cm", "property": "second-order optical susceptibility", "method": {"name": "r²SCAN perturbation theory to third order, for the electrons at low frequency with the ions held", "program": "The DFT code, with our own scripts for the figures over directions", "known_error": "In our tests on CdTe, ZnGeP₂, GaAs and ZnO, whose gaps in r²SCAN are under 1.5 eV, the largest entries were 1.2, 1.2, 1.35 and 3.2 times those measured with infrared light (ZnO's by Zu et al., arXiv:2304.14532), and a smaller entry was far rougher."}, "notes": ["The response has local fields but no excitons, and keeps r²SCAN's own gap, which is about 0.9 eV on its k-mesh, though a mesh can miss the band edges.", "d is half of χ⁽²⁾, in Voigt's notation with x along a, y along b and z normal to both. Symmetry, and Kleinman's at low frequency, gives the entries that aren't listed, and all change sign in the inverted crystal.", "A powder's d is Kurtz and Perry's root mean square over orientations, which ignores phase matching. The largest d is a size, without its sign.", "The tests that give the known error had no compound of Hg.", "The values leave out spin–orbit coupling."], "caution": "The crystal's structure or ground state is in some doubt; see the notes after the results.", "structure": {"cell": {"a": 13.21, "b": 3.96, "c": 6.98, "beta": 99.4}, "sites": [["Hg", "2a", 0, 0, 0], ["Hg", "2a", 0.2428, 0, 0.7271], ["Zn", "2a", 0.4916, 0, 0.4785], ["Zn", "2a", 0.7483, 0, 0.2392], ["S", "2a", 0.1968, 0, 0.0686], ["S", "2a", 0.4386, 0, 0.7799], ["S", "2a", 0.6703, 0, 0.5165], ["S", "2a", 0.9279, 0, 0.317]], "relaxed_in": "r²SCAN", "starting_structure": "a calculated one from the Alexandria database"}, "values": {"powder_d_pm_per_V": 34.8, "largest_d_with_pump_and_harmonic_polarised_alike_pm_per_V": 55.7, "light_polarised_for_that_d": "at θ = 29° from z and φ = 180° from x", "d_pm_per_V": {"d11": 41.5, "d32": -32.2, "d33": 27.9, "d13": -26.7, "d31": 19.5, "d12": -19.4}, "refractive_indices_for_light_polarised": {"at θ = 75° from z and φ = 0° from x": 2.64, "along b": 2.654, "at θ = 15° from z and φ = 180° from x": 2.694}, "miller_ratio_pm_per_V": 0.154}, "ground_state": {"method": "r²SCAN", "program": "dft", "energy_above_hull_meV_per_atom": 29, "magnetic_order": "none"}, "notes_on_the_results": {"notes": ["Miller's ratio is the powder's d over the cube of the mean linear susceptibility. The run bounds its own numerical error at 0.02 pm/V in an entry of d.", "The remaining notes are on the crystal's structure and ground state.", "Without spin–orbit coupling, a narrow gap in r²SCAN of a compound of Sb, Te, Hg or Tl can be too wide as well as too narrow."]}, "run_times": {"this_property": ["r²SCAN DFPT Raman tensors and χ⁽²⁾ with their ground state (8 atoms, 144 k-points, 726-point k-mesh for the density and further k-points of its own for the field's response): 14 min on 16 vCPUs (AMD EPYC)."]}}